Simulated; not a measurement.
{"formula": "Ni3S4", "space_group": "C2/m", "property": "Bader charges", "method": {"name": "r²SCAN, with Bader's analysis of the density", "program": "our DFT code", "known_error": "In our tests on over 100 crystals, our DFT code's and VASP's mean charges of an element differed by 0.01 e in the median, and by about 0.3 e at most, in perchlorates, where our DFT code's match a calculation with all the electrons."}, "notes": ["Sites are numbered by element in the order of the structure's list, and are given only where an element's atoms differ by 0.05 e or more.", "A Bader charge is not an oxidation state: in a salt it's usually smaller, and in an alloy it also counts how the atoms share the space.", "Our own script averages the atoms' charges, and gives any maximum of the density on a bond between two like atoms of a non-metal or metalloid to those atoms.", "Electrons between the atoms, as in an electride, count as an atom's unless the density has a maximum there.", "The remaining notes are on the crystal's structure and ground state.", "Without a U, r²SCAN can turn an insulating sulfide or selenide with moments into a metal, as r²SCAN did GaV₄S₈ in our tests, though most such metals had no gap in HSE06 either.", "r²SCAN can give a metal moments that are too large, or that the real one lacks, and can choose the wrong order."], "structure": {"cell": {"a": 11.733, "b": 3.421, "c": 5.842, "beta": 118.38}, "sites": [["Ni", "2a", 0, 0, 0], ["Ni", "4i", 0.2628, 0, 0.2765], ["S", "4i", 0.1245, 0, 0.4538], ["S", "4i", 0.3642, 0, 0.0216]], "relaxed_in": "r²SCAN", "starting_structure": "a calculated one from the Alexandria database"}, "values": {"mean_charges_e": {"Ni": 0.75, "S": -0.57}, "charges_of_unlike_sites_e": {"S1": -0.52, "S2": -0.61}, "mean_basin_volumes_Å3": {"Ni": 9.5, "S": 18.6}}, "ground_state": {"method": "r²SCAN", "program": "our DFT code", "energy_above_hull_meV_per_atom": 82, "magnetic_order": "ferrimagnetic"}, "notes_on_the_results": {"notes": ["The remaining notes are on the crystal's structure and ground state.", "The crystal lies 82 meV per atom above another structure of this formula, a measured one (COD 9009863) in space group Fd-3m."]}, "run_times": {"this_property": ["Our DFT code, r²SCAN single point with Bader charges (7 atoms, 960 k-points, spin-polarised): 43 s on 16 vCPUs (Intel Xeon)."]}}